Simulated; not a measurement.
{"formula": "ScTaSn", "space_group": "P4/nmm", "property": "Mössbauer parameters", "of": {"nucleus": "119Sn"}, "method": {"name": "r²SCAN", "program": "dft", "known_error": "In our tests its isomer shifts missed 27 measured ones by 0.12 mm/s on average, and its splittings were typically a quarter off, and too large for tin(II)."}, "notes": ["The parameters are for atoms at rest. Velocities are for the γ ray of 23.87 keV. The splitting has the sign of eQVzz, for the excited level's tabulated quadrupole moment Q of −132 mb (Stone, IAEA, INDC(NDS)-0833, 2021).", "The hyperfine field rests on the calculated magnetic order, leaves out its orbital and dipolar parts, and isn't given as a value. At Sb in Pd₂MnSb it was 15% too large (Phys. Rev. C 13, OSTI 7362589).", "The isomer shift is against CaSnO₃ or SnO₂, from the density at the nucleus by a straight line that is fitted to the measured shifts of 27 sites. How well it ranks similar crystals hasn't been tested.", "Spin–orbit coupling is left out, which can move the gradients at and beside Ta and Sn. In our tests it moved some heavy elements' by next to nothing, and Bi's in Bi₂Se₃ by over half.", "The gradients are those of the magnetic state, whose order, uneven filling of the orbitals or slight distortion can give a site a gradient or an asymmetry that the structure's symmetry forbids."], "caution": "The crystal's structure or ground state is in some doubt; see the notes after the results.", "structure": {"origin_choice": 2, "cell": {"a": 4.094, "c": 7.704}, "sites": [["Sc", "2c", 0.25, 0.25, 0.3384], ["Ta", "2a", 0.75, 0.25, 0], ["Sn", "2c", 0.25, 0.25, 0.7281]], "relaxed_in": "r²SCAN", "starting_structure": "a calculated one from the Alexandria database"}, "values": {"sites": {"Sn": {"isomer_shift_mm_per_s": 1.66, "quadrupole_splitting_mm_per_s": 0.31, "Vzz_1e21_V_per_m2": -3.78, "asymmetry": 0, "Vzz_axis": "along c (towards a neighbouring Sc)", "contact_hyperfine_field_T": null}}}, "ground_state": {"method": "r²SCAN", "program": "dft", "energy_above_hull_meV_per_atom": 55, "magnetic_order": "ferromagnetic", "kind_of_order_is_decided_in_this_method": false}, "notes_on_the_results": {"notes": ["At Sn the calculation gives a contact hyperfine field of −9.2 T, counted as positive along the crystal's net spin moment.", "By Löwdin's projections, Sn's valence shell holds 1.37 s and 3.37 p electrons, of which the p orbital along the axis of Vzz holds 1.18 electrons, and the two across it 1.09 each on average. These counts move charge from anions to cations, so they compare only between sites with like neighbours, and to about 0.03 electron. In our tests an imbalance of under 0.2 electron followed the gradient poorly. In a few test crystals an s electron was worth about +3.6 mm/s of shift, and a p electron −0.4.", "The remaining notes are on the crystal's structure and ground state.", "The magnetic order is undecided, since the lowest states are too close to rank with confidence. DFT often gives a metal weak moments that the real one lacks, so this one's may not be real."]}, "run_times": {"this_property": ["r²SCAN single point with electric field gradients, 2 runs (6 atoms, spin-polarised): 25 s (1,440 k-points) and 37 s (3,072 k-points) on 16 vCPUs (AMD EPYC).", "r²SCAN single point (6 atoms, 648 k-points, spin-polarised): 40 s on 4 vCPUs (AMD EPYC).", "Together these used 19 vCPU-minutes."]}}